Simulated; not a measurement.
{"formula": "K2RhN2", "space_group": "P-3m1", "property": "optical response and colour of a metal", "method": {"name": "r²SCAN", "program": "dft", "known_error": "In our tests on 21 metals, its reflectance near 633 nm missed the measured one by 4 percentage points in the median, but by 19 to 28 in copper, TiN and AuAl₂, and in an earlier test by 38 in VN."}, "notes": ["The spectrum is that of independent particles, without local fields or spin–orbit coupling. The free electrons' damping isn't calculated, but taken as 0.1 eV. The transitions between bands are smeared by 0.1 eV, and their lifetimes, which would smooth peaks and dips, are left out.", "The lowest plasmon is taken as the first energy at which ε₁ rises through zero with an ε₂ under 2, or under 5 if that zero is sharp. The strongest peak of energy loss can lie far higher."], "caution": "Some of these results are doubtful; see the notes after them.", "structure": {"cell": {"a": 5.149, "c": 4.925}, "sites": [["K", "2d", "1/3", "2/3", 0.2923], ["Rh", "1a", 0, 0, 0], ["N", "2c", 0, 0, 0.3763]], "relaxed_in": "r²SCAN", "starting_structure": "a calculated one, made by putting other elements into a structure from the Materials Project or the Crystallography Open Database and relaxing it with the learned potential PET-OMat"}, "values": {"unscreened_plasma_energy_of_free_electrons_eV": 4.61, "least_unscreened_plasma_energy_over_polarisations_eV": 0.61, "polarisation_of_plasmon_and_onset": "along c", "lowest_plasmon_eV": 3.83, "interband_onset_eV": 1.99, "width_of_clear_window_above_plasmon_eV": 0.06, "reflectance_percent": {"450 nm": 49, "550 nm": 47, "633 nm": 47, "650 nm": 47}, "permittivity_at_633_nm": {"ε1": 2.4, "ε2": 1.2}, "interband_ε2": {"0.5 eV": 0.38, "0.75 eV": 0.0, "1 eV": 0.0, "1.25 eV": 0.0, "1.5 eV": 0.0, "2 eV": 1.3, "3 eV": 2.8, "5 eV": 1.6}, "colour_CIELAB": {"L*": 74, "a*": -2, "b*": -1, "C*": 2}, "sunlight_absorbed_by_an_opaque_piece_percent": 56, "daylight_through_a_10_nm_film_percent": 47, "width_of_hyperbolic_range_eV": 1.82, "absorption_of_a_small_sphere_in_water_um2_per_um3": {"400 to 700 nm": 28, "700 to 1350 nm": 0.24}, "mean_interband_ε2_from_800_to_2500_nm": 0.02}, "ground_state": {"method": "r²SCAN", "program": "dft", "energy_above_hull_meV_per_atom": 0, "magnetic_order": "none"}, "notes_on_the_results": {"notes": ["A reflectance is a flat surface's at normal incidence, and the colour is that of its mirror reflection in daylight. They and ε are means over polarisations. The film is free-standing, and the sunlight is AM1.5G. The sphere is far smaller than the wavelength, and a value for a range is a mean over photon energy.", "The crystal is so anisotropic that the film is calculated from the whole tensor of ε, and not from its mean. The film's value is the daylight that passes through flat grains which are much wider than the wavelength, averaged over all their orientations, for unpolarised light that falls face on. A single crystal 10 nm thick would pass 37 to 55%, depending on its orientation. A film whose grains are far smaller than its thickness would pass 47%, by Bruggeman's effective medium. We haven't tested either model of the grains against a measured film, and grains of a size between them can give a value outside both.", "The free electrons' plasma energy is 4.61 eV (0.6 across c and 7.9 along c). The plasmon is given for light polarised along c, where the crystal conducts best. With the transitions between bands, the lowest plasmon lies at 3.83 eV, where that polarisation's ε₁ rises through zero and ε₂, with the free electrons' part, is 0.71. By axis, the lowest plasmons are: none under 8 eV (a zero at 0.19 eV is too damped) across c and 3.83 eV along c.", "Up to 8 eV, the mean ε₂ of the transitions between bands has local peaks of 7.3 at 2.4 eV, 3.6 at 4.4 eV and 2.4 at 5.8 eV. For light polarised along c, the ε₂ of the transitions between bands first reaches 1 at 1.99 eV. It stays under 1 from the plasmon up to 3.88 eV, which is a clear window of 0.06 eV, less than the transitions are smeared by.", "At 633 nm, by axis, ε is 8.6 + 1.1i across c and −10 + 1.5i along c. Depending on the polarisation, it reflects 24% across c and 92% along c, a contrast of 68 points.", "Between 0.5 and 5 eV, a small sphere of it in water absorbs with its most prominent peak at 3.37 eV, where its cross-section for each volume is 104 μm² per μm³ and ε is −3.2 + 1.3i for the polarisation that absorbs most. The sphere's plasmon needs ε₁ near −3.5 and a small ε₂.", "From 0.48 eV to 2.30 eV the crystal is hyperbolic: ε₁ is negative for one polarisation and positive for another, and in both larger in size than ε₂. The loss matters least at 1.68 eV, where ε is 6.5 + 0.01i across c and −17 + 1.3i along c. Its lower end is set by the positive ε₁, and just beyond it ε is 0.97 + 1.2i across c. Its upper end is set by the positive ε₁, and just beyond it ε is 8.7 + 8.8i across c. The next widest such range is from 5.06 to 5.38 eV.", "Its free electrons move almost only along one direction. Such a metal often opens a gap by a Peierls distortion, which needs a larger cell or less symmetry than the relaxation allows."]}, "run_times": {"this_property": ["r²SCAN single point with independent-particle optics (5 atoms, 675 k-points, 62 bands, k·p interpolation between the k-points): 32 s on 4 vCPUs (Intel Xeon)."]}}